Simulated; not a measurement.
{"formula": "Ca3InN3", "space_group": "Cmcm", "property": "electric field gradients and quadrupole couplings", "method": {"name": "r²SCAN", "program": "dft", "known_error": "In our tests on 74 crystals, 83 quadrupole couplings of various elements lay typically 10% from the measured ones, and within 25% four times in five, though small ones can be far off."}, "notes": ["The gradients are for atoms at rest. Vzz is the tensor's principal value of largest size. A coupling is the size of eQVzz/h, for the isotope's tabulated quadrupole moment Q (Stone, IAEA, INDC(NDS)-0833, 2021). A site's number counts its element's sites in the structure's order.", "Spin–orbit coupling is left out, which can move the gradients at and beside In. In our tests it moved some heavy elements' by next to nothing, and Bi's in Bi₂Se₃ by over half."], "caution": "Some of these results are doubtful; see the notes after them.", "values": {"sites": {"Ca1": {"Vzz_1e21_V_per_m2": -3.27, "asymmetry": 0.94, "isotope": "43Ca", "quadrupole_coupling_size_MHz": 3.23, "highest_NQR_line_MHz": 0.626}, "Ca2": {"Vzz_1e21_V_per_m2": 3.46, "asymmetry": 0.54, "isotope": "43Ca", "quadrupole_coupling_size_MHz": 3.41, "highest_NQR_line_MHz": 0.709}, "In": {"Vzz_1e21_V_per_m2": 29.5, "asymmetry": 0.63, "Vzz_axis": "along c", "isotope": "115In", "quadrupole_coupling_size_MHz": 550, "highest_NQR_line_MHz": 88.7}, "N1": {"Vzz_1e21_V_per_m2": -3.75, "asymmetry": 0.65, "isotope": "14N", "quadrupole_coupling_size_MHz": 1.85, "highest_NQR_line_MHz": 1.69}, "N2": {"Vzz_1e21_V_per_m2": 6.21, "asymmetry": 0.38, "isotope": "14N", "quadrupole_coupling_size_MHz": 3.07, "highest_NQR_line_MHz": 2.6}}}, "structure": {"cell": {"a": 9.132, "b": 10.407, "c": 5.031}, "sites": [["Ca", "4c", 0, 0.1026, 0.25], ["Ca", "8g", 0.2464, 0.3791, 0.25], ["In", "4c", 0, 0.6707, 0.25], ["N", "4c", 0, 0.881, 0.25], ["N", "8g", 0.2227, 0.6233, 0.25]], "relaxed_in": "r²SCAN", "starting_structure": "a calculated one from the Open Quantum Materials Database"}, "ground_state": {"method": "r²SCAN", "program": "dft", "energy_above_hull_meV_per_atom": 57, "magnetic_order": "none"}, "notes_on_the_results": {"notes": ["By Löwdin's projections, In's p orbital along the axis of Vzz holds 0.55 electrons, and the two across it 0.55 each on average. These counts move charge from anions to cations, so they compare only between sites with like neighbours, and to about 0.03 electron. In our tests an imbalance of under 0.2 electron followed the gradient poorly.", "Where the asymmetry is near 1, Vzz's sign and axis say little.", "The remaining notes are on the crystal's structure and ground state.", "In r²SCAN, a gap as narrow as this crystal's is often half the real one, or less."]}, "run_times": {"this_property": ["r²SCAN single point with electric field gradients (14 atoms, 168 k-points): 12 s on 4 vCPUs (AMD EPYC).", "r²SCAN single point (14 atoms, 168 k-points): 19 s on 4 vCPUs (AMD EPYC).", "Together these used 2.1 vCPU-minutes."]}}